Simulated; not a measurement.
{"formula": "CaMg6", "space_group": "Pnma", "property": "orbital make-up of the electronic states", "method": {"name": "r²SCAN, with Löwdin's projections of the states", "program": "our DFT code", "known_error": "In our tests on 61 crystals, our DFT code and VASP agreed within 0.05 eV on a centre and 1 point on a share nine times in ten, but another choice of orbitals often changes a share by 10 to 60% of itself, and typically moves a centre by 0.1 eV, or by 0.3 for an early metal's d and 0.7 for a metal's p."}, "notes": ["Our DFT code projects the states on free atoms' orbitals, made orthogonal by Löwdin's method, and our own script averages over energy, so counts and shares are approximate.", "Densities of states are of both spins, and are converged to about 5%, except beside narrow peaks and in dips. Those at the Fermi level are averaged over about 0.1 eV, so beside a steep edge they take in its tail.", "The empty d shell of Ca is projected on for the shares, and not for the counts.", "The d shell of Ca is wide enough to take in part of the neighbours' states, so its weight at the Fermi level can be too high."], "caution": "Some of these results are doubtful; see the notes after them.", "structure": {"cell": {"a": 9.699, "b": 5.965, "c": 12.361}, "sites": [["Ca", "4c", 0.2469, 0.25, 0.0662], ["Mg", "4c", 0.0944, 0.25, 0.5177], ["Mg", "4c", 0.191, 0.25, 0.7517], ["Mg", "4c", 0.3559, 0.25, 0.3543], ["Mg", "4c", 0.4446, 0.25, 0.5884], ["Mg", "8d", 0.0621, 0.0072, 0.308]], "relaxed_in": "r²SCAN", "starting_structure": "a calculated one from the Alexandria database"}, "values": {"states_at_the_fermi_level_per_eV_per_atom": 0.39, "mean_states_per_eV_per_atom_in_ranges_from_the_fermi_level": {"−1.5 to 0 eV": 0.46, "−0.3 to 0 eV": 0.41, "0 to 0.3 eV": 0.4, "0 to 1.5 eV": 0.49}, "shares_at_the_fermi_level_percent": {"Ca 3d": 23, "the rest": 77}, "states_at_the_fermi_level_per_eV_per_atom_of_its_element": {"Ca 3d": 0.62}}, "ground_state": {"method": "r²SCAN", "program": "our DFT code", "energy_above_hull_meV_per_atom": 33, "magnetic_order": "none"}, "notes_on_the_results": {"notes": ["This analysis names no shell of its elements.", "Within 1.5 eV of the Fermi level the density of states, per eV and atom and averaged over about 0.1 eV, is highest (0.64) at the upper end of that range. Within 1.5 eV of the Fermi level it is lowest (0.36) at +0.05 eV.", "The rest of the states lies in shells that aren't named, such as most elements' outer s, or in no orbital, as between the atoms. At the Fermi level it is so large that the named shells are a poor description. Most metals' empty p shells aren't projected on, so their neighbours' counts and shares take in part of that weight."]}, "run_times": {"this_property": ["Our DFT code, r²SCAN single point with density of states (28 atoms, 72 k-points, 462-point k-mesh for the density of states): 84 s on 16 vCPUs (Intel Xeon)."]}}